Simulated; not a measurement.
{"formula": "C13H20BrNO4", "space_group": "P-1", "property": "spin–orbit splittings at the band edges", "method": {"name": "r²SCAN with spin–orbit coupling", "program": "dft", "known_error": "In our tests on 11 semiconductors with no atom heavier than tellurium, r²SCAN's split-off energies were typically 5% under the measured ones (in Carrier and Wei, arXiv:cond-mat/0403409), while its gaps are usually too narrow, and its spin splittings have had only one test against measurement (Sakano et al., arXiv:1205.3005)."}, "notes": ["The bands, and so the gap, were made self-consistent with spin–orbit coupling, with no atom moved.", "The crystal has an inversion, which with time reversal keeps every level twofold, so no band's spins are split.", "Coordinates of k are in the reciprocal axes of the conventional cell.", "The remaining notes are on the crystal's structure and ground state.", "In a crystal of molecules, the gap in r²SCAN+rVV10 was typically 35 to 45% narrower than by G₀W₀ in our tests."], "structure": {"cell": {"a": 8.654, "b": 9.003, "c": 10.426, "alpha": 103.79, "beta": 112.41, "gamma": 102.16}, "sites": [["C", "2i", 0.0247, 0.4155, 0.2093], ["C", "2i", 0.0544, 0.532, 0.3488], ["C", "2i", 0.1266, 0.0231, 0.9001], ["C", "2i", 0.1397, 0.3376, 0.5811], ["C", "2i", 0.1467, 0.6386, 0.8875], ["C", "2i", 0.2511, 0.5667, 0.8214], ["C", "2i", 0.2578, 0.0478, 0.5583], ["C", "2i", 0.2958, 0.1013, 0.0434], ["C", "2i", 0.3609, 0.234, 0.4373], ["C", "2i", 0.3673, 0.2153, 0.58], ["C", "2i", 0.3956, 0.6953, 0.814], ["C", "2i", 0.4432, 0.7375, 0.3021], ["C", "2i", 0.446, 0.2144, 0.0344], ["H", "2i", 0.0253, 0.9358, 0.9074], ["H", "2i", 0.1309, 0.3828, 0.1933], ["H", "2i", 0.1214, 0.0124, 0.4747], ["H", "2i", 0.1452, 0.9663, 0.8053], ["H", "2i", 0.2071, 0.726, 0.9987], ["H", "2i", 0.2243, 0.1967, 0.3528], ["H", "2i", 0.2465, 0.7556, 0.6549], ["H", "2i", 0.2597, 0.044, 0.6626], ["H", "2i", 0.27, 0.1665, 0.1319], ["H", "2i", 0.3152, 0.4954, 0.8825], ["H", "2i", 0.3148, 0.9584, 0.5229], ["H", "2i", 0.3378, 0.0036, 0.0756], ["H", "2i", 0.3666, 0.6143, 0.2821], ["H", "2i", 0.379, 0.8195, 0.3377], ["H", "2i", 0.3991, 0.3027, -0.012], ["H", "2i", 0.4308, 0.3596, 0.4572], ["H", "2i", 0.4282, 0.1583, 0.3972], ["H", "2i", 0.4392, 0.6282, 0.7396], ["H", "2i", 0.4433, 0.745, 0.1993], ["H", "2i", 0.4845, 0.1428, 0.9585], ["O", "2i", 0.0272, 0.2488, 0.458], ["O", "2i", 0.1945, 0.6067, 0.4606], ["O", "2i", 0.3047, 0.3376, 0.6502], ["O", "2i", 0.3295, 0.8095, 0.76], ["N", "2i", 0.1129, 0.4576, 0.6739], ["Br", "2i", 0.017, 0.1873, 0.8498]], "relaxed_in": "r²SCAN+rVV10", "starting_structure": "a measured one from the Crystallography Open Database"}, "values": {"r²SCAN_gap_without_the_coupling_eV": 3.66, "r²SCAN_gap_with_the_coupling_eV": 3.66, "valence_top_at": "zone-boundary point k = (0, 0, 0.5)", "conduction_bottom_at": "zone-boundary point k = (−0.5, 0.5, 0.5)", "valence_spin_splitting_meV": 0, "valence_spin_splitting_coefficient_α_eV_Å": 0, "conduction_spin_splitting_meV": 0, "conduction_spin_splitting_coefficient_α_eV_Å": 0}, "ground_state": {"method": "r²SCAN+rVV10", "program": "dft", "energy_above_hull_meV_per_atom": 176, "magnetic_order": "none"}, "notes_on_the_results": {"notes": ["Without the coupling, neither edge is a threefold level that lies clear of the other bands, so no split-off energy is given."]}, "run_times": {"this_property": ["r²SCAN single point, 2 runs (78 atoms): 12 s (18 k-points) and 25 s (72 k-points) on 16 vCPUs.", "r²SCAN single point with band energies, 3 runs (78 atoms, 18 k-points): from 18 s (bands at 31 k-points) to 25 s (bands at 70 k-points) on 16 vCPUs, summing to 63 s.", "r²SCAN+SOC single point with band energies (78 atoms, 18 k-points, with a search for the band edges over many further k-points): 22 s on 16 vCPUs (AMD EPYC).", "Together these used 33 vCPU-minutes."]}}